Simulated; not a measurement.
{"step": "Hf(Cp)* + H* → Hf* + CpH*", "abbreviations": {"CpH": "cyclopentadiene, C5H6", "Cp": "cyclopentadienyl, C5H5"}, "face": "HfN(100)", "about": "Part of a network of reactions for the thermal atomic layer deposition of HfN on itself. The slab was cut from the crystal at rev-vdW-DF2's lattice (a = 4.529 Å), and is 6.9 Å thick, with its lowest 50% of atoms held and Hf and N outermost. In rev-vdW-DF2 it had the lowest surface energy of 6 endings with the film's own formula, of 6 low-index faces that aren't polar, each in its smallest cell. In rev-vdW-DF2's tests of this slab with Cl, CO and an adatom, a finer k-mesh than the energies' moved an energy of adsorption by up to 0.02 eV (1.1%), a wider cell (where the site was the same) by 0.01 eV (0.6%), and more held layers by 0.07 eV (3.0%), where the percentages are of those energies' mean size. Its low work function can bring the program's warning of density in the vacuum, but 7.5 Å more vacuum moved the energies of NH₃, NH₂ and Br by at most 0.001 eV (0.1% of their binding). Vibrations are taken on a rigid slab, so by the reduced mass the stretch of a bond to one of its N, other than H's, can be a quarter or more too low.", "method": "Plane-wave PAW DFT in our DFT code. rev-vdW-DF2 made the structures and vibrations, from starts that learned potentials proposed, and r²SCAN+rVV10, optB88-vdW and RPBE are single points on those structures. optB88-vdW is close kin to rev-vdW-DF2, so their agreement shows little, and RPBE has no dispersion, so it binds large fragments too weakly. A star marks what is adsorbed. Each fragment is alone in its cell on a clean face, where a film that grows is crowded and rough. Energies are electronic, with no zero-point energy unless they say so. The slab is Hf40N40, with its lowest 40 atoms held, in a cell of 1.03 nm² by 25 Å, with a dipole correction. Its k-mesh is 2×2 shifted for structures and 3×3 for energies, which are extrapolated from a Gaussian smearing of 0.2 eV. Each energy had a search for lower electronic states. rev-vdW-DF2's also tested for a magnet, and the other methods have spin only where it found one. Wavenumbers are with the slab held still, so by the reduced mass the stretch of a bond to one of its atoms is too low, by up to about half where that atom is much the lighter. Reactants and products are each at their lowest found, and apart, from runs that aren't among those timed here. Atoms count as bonded within 1.22 times the sum of their covalent radii plus 0.1 Å, and hollows of different stacking aren't told apart.", "search": "The learned potential PET-MAD began 64 scans, and refined the lowest, which it also tried at 24 other places. Another learned potential climbed from 32 copies of the lowest tops. DFT tried 1 of the lowest paths, and a lower one may exist. Moves between sites and conformers are taken to be faster than the step. One calculator jumped between all these structures, which is the likely cause of any warning on its trajectory's energy.", "known_errors": ["Against 15 barriers of small molecules on Ru, Rh, Ir and NiAl, derived from measurements (three are those of functionals that match molecular beams, one of them RPBE), the mean absolute error was 0.41 eV (46% of the mean size) in rev-vdW-DF2, 0.50 (55%) in r²SCAN+rVV10, 0.35 (39%) in optB88-vdW and 0.16 (18%) in RPBE. On average rev-vdW-DF2 put the 7 from the gas 0.56 eV (77%) too low, the 5 splittings on the surface 0.29 eV (31%) too low and the 3 recombinations 0.28 eV (22%) too high. In rev-vdW-DF2, 29 differences between them of over 0.2 eV (0.87 on average) were 58% off, and 86% had the right sign. So rev-vdW-DF2 missed our pass mark (0.2 eV and 25%, with differences under 50% off and 85% right in sign). RPBE met it. Trends between faces are barely tested. No measured case had a halogen, a precursor or a large ligand, or was on Mo or a silicide.", "In all 26 whole reactions that were checked against tabulated enthalpies (of metal halides, carbonyls and RuO₄), all four methods put the way from the gaseous precursor to the film too far uphill, by a mean 1.6 to 1.9 eV a molecule (47% to 57% of the mean size). Their spread doesn't show this error, and how it's shared among the steps is unknown.", "A random 162 steps were searched again on PET-MAD alone, about three times as hard and from another seed. In rev-vdW-DF2 its top was over 0.1 eV lower (about 14% of a typical barrier) in 24, and that much higher in 11. Only 10 of the lower ones were converged saddles that lead to the products, and those were at most 0.5 eV lower.", "As a test of the program alone, VASP made r²SCAN+rVV10 single points on the same structures for 1099 steps of smaller fragments without spin. Its barriers differed from our DFT code's by a mean 0.004 eV (0.6% of their mean size), and by at most 0.03."], "outcome": "On the lowest proposed path DFT couldn't converge this step's saddle, so the barrier is only an estimate, which may be too high or too low. The top is no stationary point: DFT relaxed it with its reacting coordinates held where PET-MAD's path was highest, and with springs on any other bond within the adsorbate that was about to part. ", "reaction_energy_eV": {"rev-vdW-DF2": 1.7, "r²SCAN+rVV10": 1.72, "optB88-vdW": 1.61, "RPBE": 2.34, "range": "0.73 eV, 40% of their mean size (0.11 eV without RPBE)", "signs": "agree"}, "in_rev-vdW-DF2": {"apart": {"Hf(Cp)*": "Hf to 4 Hf and 1 N", "H*": "H to 1 Hf", "Hf*": "Hf to 4 Hf and 1 N", "CpH*": "C to 1 Hf (×4); H to 1 Hf"}, "at_the_top": {"bonds_to_the_slab_Å": {"Hf1–N(s)": [2.06], "Hf1–Hf(s)": [3.03, 3.04, 3.09, 3.1], "C4–Hf(s)": [2.83], "C10–Hf(s)": [2.58]}, "own_bonds_Å": {"C2–C4": 1.39, "C4–C6": 1.49, "C6–C8": 1.47, "C2–C10": 1.44, "C8–C10": 1.43, "Hf1–H12": 2.28, "C6–H12": 1.28}, "bader_charge_e": -0.39, "bader_charges_e": {"Hf1": 0.39, "C2": -0.09, "C4": -0.17, "C6": -0.05, "C8": -0.12, "C10": -0.24}, "work_function_eV": {"clean": 2.87, "with_it": 2.94}, "d_band_centre_of_the_bonded_atoms_when_clean_eV": 1.44, "largest_move_of_a_slab_atom_Å": 0.12, "wavenumbers_cm-1": "221i 46 67 73 76 147 152 201 237 256 522 566 614 664 680 782 806 854 878 941 956 1023 1033 1063 1098 1229 1252 1323 1360 1407 1439 2882 3038 3090 3110 3128"}}, "notes_on_the_results": {"doubts": ["The minimum just before the top, with the reactants side by side, lies 0.73 eV below them apart, so the barrier from there is that much higher."]}, "run_times": ["a search for a fragment's poses with the learned potential PET-MAD (91 atoms): 523 s on 16 vCPUs (AMD EPYC).", "a search for a step's saddles with the learned potential PET-MAD (92 atoms): 3,172 s on 16 vCPUs (Intel Xeon).", "rev-vdW-DF2 search for a saddle and its ends in our DFT code, with the learned potential PET-MAD choosing the steps (92 atoms): 19,669 s on 16 vCPUs (Intel Xeon).", "rev-vdW-DF2 relaxation of a slab in our DFT code (80 atoms): 41 s on 16 vCPUs (AMD EPYC).", "rev-vdW-DF2 single point on a slab in our DFT code, with a search for lower electronic states, 3 runs (80 to 92 atoms): 50 to 641 s each on 16 vCPUs (AMD EPYC, Intel Xeon).", "r²SCAN+rVV10 single point on a slab in our DFT code, with a search for lower electronic states, 2 runs (80 to 92 atoms): 185 to 226 s each on 16 vCPUs (AMD EPYC).", "optB88-vdW single point on a slab in our DFT code, with a search for lower electronic states, 2 runs (80 to 92 atoms): 68 to 184 s each on 16 vCPUs (AMD EPYC, Intel Xeon).", "RPBE single point on a slab in our DFT code, with a search for lower electronic states, 2 runs (80 to 92 atoms): 60 to 89 s each on 16 vCPUs (AMD EPYC, Intel Xeon).", "searches for saddles and their ends with a learned potential, and not DFT (92 atoms): 17 s on one shared H100.", "rev-vdW-DF2 force constants of an adsorbate by finite differences in our DFT code, 2 runs (92 atoms): 1,252 to 1,422 s each on 16 vCPUs (Intel Xeon)."]}